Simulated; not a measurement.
{"formula": "Ca5TiN4F2", "space_group": "Amm2", "property": "band gap", "method": {"name": "HSE06, without phonons or spin–orbit coupling, but for the values that name the coupling", "program": "dft", "known_error": "We have no test on such crystals, and in our tests on other compounds of early transition metals HSE06 was usually wider than the measured gap, mostly an edge of absorption, by 0.4 to 1.0 eV."}, "structure": {"cell": {"a": 6.901, "b": 9.492, "c": 5.704}, "sites": [["Ca", "2a", 0, 0, 0], ["Ca", "8f", 0.2797, 0.1834, 0.4859], ["Ti", "2b", 0.5, 0, 0.0089], ["N", "4c", 0.2716, 0, 0.2116], ["N", "4e", 0.5, 0.1626, 0.8038], ["F", "4d", 0, 0.1962, 0.7547]], "relaxed_in": "r²SCAN", "starting_structure": "a calculated one from the Alexandria database"}, "values": {"band_gap_eV": 2.86, "gap_type": "direct", "valence_top_at": "Γ", "conduction_bottom_at": "Γ", "least_direct_gap_eV": 2.86, "band_gap_with_spin_orbit_eV": 2.86}, "ground_state": {"method": "r²SCAN", "program": "dft", "energy_above_hull_meV_per_atom": 106, "band_gap_eV": 2.24, "magnetic_order": "none"}, "notes_on_the_results": {"notes": ["Spin–orbit coupling doesn't change the gap in r²SCAN on this structure, and so is taken not to change HSE06's."]}, "run_times": {"this_property": ["HSE06 single point with band energies (12 atoms, 48 k-points, bands at 4 k-points): 18 s on 16 vCPUs (AMD EPYC).", "r²SCAN+SOC single point with band energies (12 atoms, 48 k-points, with a search for the band edges over many further k-points): 22 s on 16 vCPUs (AMD EPYC).", "Together these used 11 vCPU-minutes.", "Of these, the runs added for a study of the band edges with spin–orbit coupling (methods run: r²SCAN+SOC) used 5.9 vCPU-minutes.", "A calculation may also rest on runs that weren't added for it."]}}